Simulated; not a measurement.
{"material": "amorphous SiO₂/largely crystalline HfO₂ with an oxide layer of 75% Ho and 25% Ti", "family": "dipole layers between amorphous silica and largely crystalline hafnia", "design": {"dopant": "Ti", "codopant": "Ho", "share": 75}, "added_cations_1e14_per_cm2": {"Ho": 5.44, "Ti": 1.81}, "method": "Learned potentials made this structure. NEP89 quenched the two films, and PET-MAD relaxed them, and then, with every mass set to 25 u, melted the middle of the stack at 5000 K, held it at 3200 K for 4.5 ps, cooled it to 1400 K in 9 ps and then to 100 K, and relaxed it. r²SCAN in our DFT code at 500 eV (PAW, Γ point, dipole correction) then relaxed it for up to 12 steps, towards 0.12 eV/Å. Atoms tagged 0 stayed where the potentials put them, and those tagged 2 moved as one body. The undoped stacks' and crystalline oxides' values were calculated beforehand in our DFT code, with the same PAW files. A threshold shift is the vacuum step of a blank, which is the same stack with a layer of HfO₂, less this stack's. The learned potential is poor for open 4f shells, so it melted Y in place of Ho, and only the DFT relaxation tells the two apart. There Ho is trivalent, with its 4f electrons held in the core, so their levels are left out of the gap.", "check_against_measurements": "This method missed its check: for six elements, differences between mean shifts were 0.32 V off, where 0.25 was allowed and predicting no change gives 0.44. That supports a large change's direction, and not its size. The other quantities are unchecked. No measured shift was compared for Ho. Measured with Ti alone, in other stacks: about +0.25 V for 1 nm of its oxide (Maeng et al., Applied Physics Letters 96, 082905, 2010).", "limits": "There is no silicon channel, gate metal or fixed charge, and the layer was put at the interface by hand. The potentials have no explicit long-range electrostatics. PET-MAD's energies favour large dipoles more than r²SCAN's do, so it probably exaggerates differences between layers. The slab's free faces can set its gap. The melt's height is fixed by an assumed volume for each oxide, which the added thickness mostly repeats.", "note": "This is one small glass. Its step scatters from glass to glass by 0.6 to 1.2 V, depending on the layer, so only the mean of many is a prediction. A state's shares are as our DFT code divides it among the atoms, and another division would give other shares.", "caution": "Some of these results are doubtful; see the notes after them.", "zero_of_the_shifts": "The blank only adds HfO₂ to HfO₂, which should shift nothing, yet its vacuum step lies 0.26 ± 0.05 V from that of the stack with no layer, for an unknown cause. So the zero of these shifts is unsure by about that much, and those from the blank were mostly more negative than the measured ones. This layer's mean shift is negative from the blank and positive from the stack with no layer, so the calculation doesn't show which way it moves a threshold.", "threshold_shift_of_all_cells_V": {"mean": -0.199, "standard_error": 0.074, "cells": 127, "mean_from_the_stack_with_no_layer": 0.061}, "r2SCAN": {"vacuum_step_hafnia_less_silica_eV": -0.821, "slab_gap_eV": 3.779, "highest_filled_state_shares": {"Si": 0.0, "O": 0.95, "Hf": 0.05, "Ti": 0.0, "Ho": 0.0}, "lowest_empty_state_shares": {"Si": 0.0, "O": 0.25, "Hf": 0.11, "Ti": 0.63, "Ho": 0.01}, "threshold_shift_V": -0.957, "largest_force_left_eV_per_angstrom": 0.054, "dopants": {"Ho": {"effective_coordination_number": 5.5, "oxygen_bond_angstrom": 2.274, "share_of_its_oxygens_on_Si": 0.42, "share_of_its_oxygens_on_Hf": 0.58}, "Ti": {"effective_coordination_number": 4.28, "oxygen_bond_angstrom": 1.863, "share_of_its_oxygens_on_Si": 0.0, "share_of_its_oxygens_on_Hf": 0.78}}, "Si_O_Si_bridges": 44, "oxygens_on_one_Si": 8, "O_O_bonds": 0}, "structure_from_the_learned_potentials": {"cell_angstrom": [10.5, 10.5, 29.0], "elements": "Si O O Si O O O O O O O O O O Si O O O O Si O Si O Si O O O Si O O Si O Si Si O O O O O Si O O Si Si Si Si Si O O O O O O Si Si O O O Si Si Si Si O O O O O O Si Si O O O O O Hf O O Hf Hf O O O Hf Hf O Hf O Hf O O Hf O O O O O O O O O O Hf Hf O Hf O Hf Hf Hf O O Hf O O O O O O O O Hf O O O O O O Hf O O Hf O Hf Hf O Hf O Hf Hf Hf O O O Ti O Ho O O O O Ho O O O O Ho O Ho O Ti Ho Ho O O", "tags": "011000001100101101111111010100100110011011101011111001101100001100000110122221121212221222111222221221211121111121112211121121211222111122212122111111111111111111111", "positions_angstrom": [[5.218, 5.362, 7.937], [0.44, 7.38, 12.598], [8.723, 3.355, 9.326], [4.324, 3.213, 6.048], [1.137, 1.319, 5.864], [6.629, 0.207, 6.066], [0.399, 10.289, 8.018], [4.559, 6.758, 7.378], [2.92, 4.034, 9.953], [1.994, 0.594, 18.15], [2.836, 3.386, 5.406], [2.194, 7.564, 6.594], [0.874, 8.417, 10.018], [7.838, 1.337, 8.183], [1.546, 3.45, 9.289], [8.432, 5.789, 9.797], [4.456, 1.588, 6.177], [8.977, 9.255, 9.595], [6.891, 6.961, 11.362], [10.006, 1.695, 14.498], [5.685, 5.479, 9.488], [4.483, 9.762, 9.386], [3.83, 0.104, 10.6], [6.085, 2.992, 11.698], [0.028, 6.51, 5.445], [8.626, 0.774, 14.541], [10.154, 7.907, 7.599], [0.885, 8.594, 11.666], [5.563, 3.87, 5.172], [4.366, 4.037, 7.47], [1.144, 2.296, 11.968], [4.326, 9.26, 6.225], [7.028, 4.199, 5.874], [9.411, 4.774, 9.016], [10.249, 9.794, 11.869], [3.38, 8.829, 8.59], [7.637, 2.713, 6.082], [5.628, 8.841, 10.094], [2.107, 1.084, 12.304], [1.472, 2.885, 6.142], [3.548, 5.772, 12.026], [8.605, 0.989, 17.436], [6.359, 8.452, 11.481], [0.607, 7.782, 6.276], [3.22, 4.303, 11.546], [0.201, 0.11, 6.396], [8.911, 10.061, 11.005], [6.437, 2.177, 13.045], [10.37, 2.05, 12.937], [4.489, 3.309, 11.975], [5.547, 8.523, 12.856], [1.792, 2.91, 7.734], [9.182, 0.542, 6.085], [6.976, 5.621, 10.5], [7.907, 2.011, 9.62], [9.522, 5.233, 7.495], [6.435, 2.226, 10.297], [0.952, 2.321, 10.334], [10.381, 8.952, 8.831], [7.81, 1.194, 6.582], [5.103, 0.162, 6.618], [3.623, 8.076, 7.164], [0.473, 4.671, 9.426], [8.727, 1.12, 10.692], [5.194, 0.178, 8.226], [0.514, 9.245, 5.561], [6.644, 5.122, 7.169], [0.252, 3.848, 5.669], [9.777, 5.136, 5.908], [3.235, 10.469, 12.133], [1.918, 3.692, 12.369], [8.309, 4.967, 5.186], [8.769, 3.887, 18.006], [5.43, 8.539, 22.003], [5.431, 5.82, 21.819], [1.933, 7.075, 23.401], [1.932, 5.821, 21.819], [5.615, 5.358, 14.457], [9.106, 7.252, 17.98], [5.428, 1.819, 23.392], [7.121, 10.0, 20.162], [3.678, 0.526, 23.757], [3.797, 1.824, 20.011], [7.179, 9.657, 22.289], [0.18, 4.412, 22.307], [1.927, 3.294, 22.01], [4.011, 3.105, 18.489], [7.177, 2.967, 23.827], [8.927, 1.819, 23.395], [8.93, 3.298, 22.014], [7.696, 2.07, 19.58], [9.141, 9.934, 16.155], [1.992, 5.316, 17.469], [7.179, 8.221, 23.823], [1.923, 0.571, 21.806], [8.934, 5.826, 21.825], [8.927, 0.572, 21.806], [1.932, 8.541, 22.003], [0.342, 9.956, 20.113], [0.178, 2.966, 23.828], [5.428, 0.568, 21.805], [5.235, 9.472, 18.063], [3.68, 4.409, 22.299], [1.721, 1.415, 19.919], [2.318, 8.741, 17.229], [5.808, 5.674, 19.491], [3.682, 8.223, 23.822], [1.844, 8.783, 19.153], [3.098, 6.927, 16.905], [1.773, 5.407, 19.456], [7.176, 7.138, 18.886], [3.345, 2.564, 16.532], [5.431, 7.073, 23.402], [7.618, 6.496, 16.523], [0.327, 7.114, 18.998], [2.882, 7.12, 19.251], [7.177, 0.525, 23.762], [3.683, 5.778, 23.774], [5.404, 1.534, 18.115], [8.987, 9.185, 18.178], [1.934, 3.224, 18.902], [3.681, 9.658, 22.285], [3.822, 4.706, 19.953], [10.244, 1.966, 19.661], [7.181, 5.778, 23.779], [4.583, 8.178, 15.758], [8.931, 8.544, 22.011], [3.482, 9.732, 20.143], [7.213, 2.528, 17.547], [5.43, 3.294, 22.008], [0.188, 5.779, 23.782], [1.927, 1.819, 23.394], [7.362, 4.615, 20.234], [5.259, 0.246, 19.689], [8.89, 0.351, 19.532], [0.037, 4.55, 20.197], [0.182, 9.66, 22.287], [0.175, 0.525, 23.762], [8.933, 7.076, 23.407], [6.154, 7.987, 17.04], [7.18, 4.412, 22.304], [2.424, 6.56, 15.021], [3.678, 2.967, 23.823], [0.185, 8.222, 23.821], [8.957, 3.561, 19.74], [4.248, 0.218, 13.336], [6.45, 10.481, 13.913], [6.969, 3.463, 15.759], [9.917, 7.933, 16.127], [2.4, 9.032, 12.174], [5.809, 4.045, 18.265], [4.196, 6.946, 13.692], [7.308, 9.222, 15.751], [5.497, 1.042, 15.525], [6.893, 4.398, 11.556], [7.571, 9.55, 11.812], [0.197, 6.532, 14.492], [10.258, 3.056, 15.339], [5.05, 2.947, 14.664], [0.38, 0.625, 15.494], [7.334, 5.244, 15.192], [3.903, 0.024, 16.611], [1.112, 2.477, 16.899], [4.924, 6.456, 17.708], [8.776, 5.504, 14.248]]}, "structure_after_r2SCAN": {"cell_angstrom": [10.5, 10.5, 29.0], "elements": "Si O O Si O O O O O O O O O O Si O O O O Si O Si O Si O O O Si O O Si O Si Si O O O O O Si O O Si Si Si Si Si O O O O O O Si Si O O O Si Si Si Si O O O O O O Si Si O O O O O Hf O O Hf Hf O O O Hf Hf O Hf O Hf O O Hf O O O O O O O O O O Hf Hf O Hf O Hf Hf Hf O O Hf O O O O O O O O Hf O O O O O O Hf O O Hf O Hf Hf O Hf O Hf Hf Hf O O O Ti O Ho O O O O Ho O O O O Ho O Ho O Ti Ho Ho O O", "tags": "011000001100101101111111010100100110011011101011111001101100001100000110122221121212221222111222221221211121111121112211121121211222111122212122111111111111111111111", "positions_angstrom": [[5.218, 5.362, 7.937], [0.303, 7.394, 12.464], [8.705, 3.404, 9.321], [4.324, 3.213, 6.048], [1.137, 1.319, 5.864], [6.629, 0.207, 6.066], [0.399, 10.289, 8.018], [4.559, 6.758, 7.378], [2.907, 4.092, 9.789], [1.851, 0.85, 17.521], [2.836, 3.386, 5.406], [2.194, 7.564, 6.594], [0.893, 8.445, 9.994], [7.838, 1.337, 8.183], [1.516, 3.507, 9.214], [8.422, 5.871, 9.787], [4.456, 1.588, 6.177], [8.974, 9.283, 9.569], [6.798, 6.977, 11.411], [9.797, 1.806, 14.12], [5.684, 5.502, 9.484], [4.505, 9.742, 9.375], [3.941, 0.013, 10.7], [5.981, 3.092, 11.488], [0.028, 6.51, 5.445], [8.456, 0.857, 14.082], [10.154, 7.907, 7.599], [0.823, 8.626, 11.631], [5.563, 3.87, 5.172], [4.366, 4.037, 7.47], [1.143, 2.352, 11.79], [4.326, 9.26, 6.225], [7.028, 4.199, 5.874], [9.389, 4.825, 9.024], [10.24, 9.874, 11.805], [3.38, 8.829, 8.59], [7.637, 2.713, 6.082], [5.727, 8.807, 9.906], [2.13, 1.167, 12.166], [1.472, 2.885, 6.142], [3.339, 5.983, 11.665], [8.303, 1.027, 16.879], [6.341, 8.503, 11.363], [0.607, 7.782, 6.276], [3.128, 4.465, 11.354], [0.201, 0.11, 6.396], [8.88, 10.111, 10.964], [6.196, 2.156, 12.756], [10.288, 2.116, 12.598], [4.433, 3.551, 11.82], [5.337, 8.781, 12.568], [1.792, 2.91, 7.734], [9.182, 0.542, 6.085], [6.971, 5.676, 10.494], [7.855, 2.076, 9.574], [9.522, 5.233, 7.495], [6.329, 2.369, 10.077], [0.96, 2.319, 10.177], [10.381, 8.952, 8.831], [7.81, 1.194, 6.582], [5.103, 0.162, 6.618], [3.623, 8.076, 7.164], [0.45, 4.723, 9.436], [8.582, 1.159, 10.682], [5.194, 0.178, 8.226], [0.514, 9.245, 5.561], [6.644, 5.122, 7.169], [0.252, 3.848, 5.669], [9.777, 5.136, 5.908], [3.186, 10.473, 12.179], [1.88, 3.769, 12.196], [8.309, 4.967, 5.186], [8.448, 3.966, 17.369], [5.125, 8.682, 21.394], [5.126, 5.963, 21.21], [1.628, 7.218, 22.792], [1.627, 5.964, 21.21], [5.358, 5.536, 14.017], [8.835, 7.339, 17.549], [5.123, 1.962, 22.783], [6.823, 10.124, 19.566], [3.373, 0.669, 23.148], [3.465, 1.967, 19.526], [6.874, 9.8, 21.68], [-0.125, 4.555, 21.698], [1.622, 3.437, 21.401], [3.742, 3.208, 17.98], [6.871, 3.109, 23.217], [8.622, 1.962, 22.786], [8.624, 3.44, 21.405], [7.369, 2.176, 18.939], [8.987, 9.975, 15.692], [1.504, 5.552, 16.845], [6.874, 8.364, 23.214], [1.618, 0.714, 21.197], [8.629, 5.968, 21.216], [8.621, 0.715, 21.197], [1.627, 8.684, 21.394], [0.087, 10.126, 19.496], [-0.128, 3.109, 23.219], [5.123, 0.711, 21.196], [4.984, 9.609, 17.489], [3.374, 4.552, 21.69], [1.423, 1.556, 19.316], [2.062, 8.91, 16.709], [5.512, 5.76, 18.901], [3.376, 8.366, 23.212], [1.57, 8.883, 18.622], [2.846, 7.086, 16.417], [1.434, 5.526, 18.86], [6.87, 7.28, 18.372], [3.173, 2.781, 15.907], [5.125, 7.216, 22.793], [7.404, 6.633, 16.041], [0.06, 7.268, 18.57], [2.61, 7.212, 18.645], [6.871, 0.668, 23.153], [3.378, 5.921, 23.165], [5.035, 1.638, 17.625], [8.758, 9.273, 17.683], [1.658, 3.407, 18.303], [3.376, 9.8, 21.676], [3.54, 4.836, 19.359], [9.952, 2.101, 19.017], [6.876, 5.921, 23.17], [4.331, 8.344, 15.285], [8.626, 8.687, 21.402], [3.185, 9.84, 19.549], [6.848, 2.505, 16.877], [5.125, 3.436, 21.398], [-0.117, 5.921, 23.173], [1.621, 1.962, 22.784], [7.056, 4.725, 19.621], [4.951, 0.353, 19.13], [8.591, 0.49, 18.953], [-0.289, 4.682, 19.578], [-0.124, 9.802, 21.678], [-0.13, 0.667, 23.153], [8.628, 7.219, 22.798], [5.913, 8.103, 16.547], [6.874, 4.554, 21.695], [2.272, 6.637, 14.548], [3.372, 3.11, 23.214], [-0.12, 8.365, 23.212], [8.634, 3.658, 19.07], [3.98, 0.258, 13.569], [6.328, 10.64, 13.668], [6.794, 3.678, 15.206], [9.723, 7.963, 15.717], [2.328, 9.054, 12.204], [5.51, 4.124, 17.648], [3.982, 7.147, 13.316], [7.134, 9.306, 15.282], [5.623, 1.381, 15.321], [6.925, 4.413, 11.5], [7.567, 9.537, 11.758], [0.034, 6.433, 14.288], [10.009, 3.21, 14.89], [4.848, 3.195, 14.308], [0.177, 0.766, 15.109], [7.124, 5.426, 14.681], [3.702, 0.169, 15.988], [0.984, 2.654, 16.334], [4.672, 6.551, 17.134], [8.589, 5.636, 13.767]]}, "notes_on_the_results": {"known_limit": "Where our DFT code holds a lanthanide's 4f shell in the core, it uses pslibrary's PAW files with an added f projector. That projector was set by agreement with VASP, so a repeat in VASP isn't wholly independent. "}, "run_times": ["melt and quench of 2 cells with the learned potential PET-MAD, 64 runs (165 atoms): 2,099 to 6,058 s each on 4 vCPUs (AMD EPYC, Intel Xeon).", "r²SCAN relaxation in our DFT code, 128 runs (165 atoms): 140 to 911 s each on 16 vCPUs (AMD EPYC, Intel Xeon).", "HSE06 single point in our DFT code, 4 runs (165 atoms): 481 to 736 s each on 16 vCPUs (AMD EPYC)."]}